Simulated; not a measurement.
{"formula": "BaCuSbSe3", "space_group": "Pbam", "property": "spin–orbit splittings at the band edges", "method": {"name": "r²SCAN with spin–orbit coupling", "program": "dft", "known_error": "In our tests on 11 semiconductors with no atom heavier than tellurium, r²SCAN's split-off energies were typically 5% under the measured ones (in Carrier and Wei, arXiv:cond-mat/0403409), while its gaps are usually too narrow, and its spin splittings have had only one test against measurement (Sakano et al., arXiv:1205.3005)."}, "notes": ["The bands, and so the gap, were made self-consistent with spin–orbit coupling, with no atom moved.", "The crystal has an inversion, which with time reversal keeps every level twofold, so no band's spins are split.", "The remaining notes are on the crystal's structure and ground state.", "r²SCAN+rVV10 puts Cu's and Ag's filled d levels too high, so such a compound's gap is typically 0.6 to 1.1 eV too narrow, and can close."], "structure": {"cell": {"a": 12.059, "b": 12.92, "c": 8.613}, "sites": [["Ba", "4g", 0.006, 0.1648, 0], ["Ba", "4h", 0.1663, 0.5172, 0.5], ["Cu", "8i", 0.2302, 0.3275, 0.243], ["Sb", "4g", 0.1976, 0.5372, 0], ["Sb", "4h", -0.0027, 0.218, 0.5], ["Se", "4g", 0.2376, 0.7374, 0], ["Se", "4h", 0.2166, 0.7635, 0.5], ["Se", "8i", 0.027, 0.3491, 0.274], ["Se", "8i", 0.1617, 0.9919, 0.217]], "relaxed_in": "r²SCAN+rVV10", "starting_structure": "a guess, made by putting other elements into another crystal's structure, and relaxing or resizing it with learned potentials"}, "values": {"r²SCAN_gap_without_the_coupling_eV": 0.95, "r²SCAN_gap_with_the_coupling_eV": 0.93, "valence_top_at": "Γ", "conduction_bottom_at": "Γ", "valence_spin_splitting_meV": 0, "valence_spin_splitting_coefficient_α_eV_Å": 0, "conduction_spin_splitting_meV": 0, "conduction_spin_splitting_coefficient_α_eV_Å": 0}, "ground_state": {"method": "r²SCAN+rVV10", "program": "dft", "energy_above_hull_meV_per_atom": 0, "magnetic_order": "none"}, "notes_on_the_results": {"notes": ["Without the coupling, neither edge is a threefold level that lies clear of the other bands, so no split-off energy is given."]}, "run_times": {"this_property": ["r²SCAN single point, 2 runs (48 atoms): 33 s (12 k-points) and 57 s (45 k-points) on 16 vCPUs (Intel Xeon).", "r²SCAN single point with band energies, 2 runs (48 atoms, 24 k-points): 57 s (bands at 4 k-points) and 2.7 min (bands at 54 k-points) on 16 vCPUs (Intel Xeon).", "r²SCAN+SOC single point with band energies (48 atoms, 16 k-points, with a search for the band edges over many further k-points): 4.8 min on 16 vCPUs (Intel Xeon).", "Together these used 2.7 vCPU-hours."]}}